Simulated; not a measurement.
{"formula": "RhCu", "space_group": "R-3m", "property": "optical response and colour of a metal", "method": {"name": "r²SCAN", "program": "dft", "known_error": "In our tests on 21 metals, its reflectance near 633 nm missed the measured one by 4 percentage points in the median, but by 19 to 28 in copper, TiN and AuAl₂, and in an earlier test by 38 in VN."}, "notes": ["The spectrum is that of independent particles, without local fields or spin–orbit coupling. The free electrons' damping isn't calculated, but taken as 0.1 eV. The transitions between bands are smeared by 0.1 eV, and their lifetimes, which would smooth peaks and dips, are left out.", "A reflectance is a flat surface's at normal incidence, and the colour is that of its mirror reflection in daylight. They and ε are means over polarisations. The film is free-standing and has that mean ε, and the sunlight is AM1.5G. The sphere is far smaller than the wavelength, and a value for a range is a mean over photon energy.", "r²SCAN puts the filled d bands of Cu too high, so any transitions from them begin too low, in a true metal by some tenths of an eV. These are the figures of the magnetic order that is given, and can change much with that order. The plasma energy and colour can be far off if the moments are false.", "The lowest plasmon is taken as the first energy at which ε₁ rises through zero with an ε₂ under 2, or under 5 if that zero is sharp. The strongest peak of energy loss can lie far higher. Over 8 eV ε₁ often grazes zero, so the plasmon can be many eV wide, and another zero could have counted. Its energy hasn't been tested against measurement."], "caution": "The crystal's structure or ground state is in some doubt; see the notes after the results.", "structure": {"cell": {"a": 2.646, "c": 12.688}, "sites": [["Rh", "3a", 0, 0, 0], ["Cu", "3b", 0, 0, 0.5]], "relaxed_in": "r²SCAN", "starting_structure": "a calculated one from the Materials Project"}, "values": {"unscreened_plasma_energy_of_free_electrons_eV": 7.11, "least_unscreened_plasma_energy_over_polarisations_eV": 5.87, "polarisation_of_plasmon_and_onset": "across c", "lowest_plasmon_eV": 10.38, "interband_onset_eV": null, "reflectance_percent": {"450 nm": 64, "550 nm": 65, "633 nm": 74, "650 nm": 75}, "permittivity_at_633_nm": {"ε1": -16, "ε2": 17}, "interband_ε2": {"0.5 eV": 101, "0.75 eV": 60, "1 eV": 48, "1.25 eV": 34, "1.5 eV": 27, "2 eV": 16, "3 eV": 12, "5 eV": 5.0}, "plasmonic_quality_−ε1/ε2_at_633_nm": 0.96, "colour_CIELAB": {"L*": 85, "a*": 4, "b*": 2, "C*": 5}, "sunlight_absorbed_by_an_opaque_piece_percent": 25, "daylight_through_a_10_nm_film_percent": 23, "width_of_hyperbolic_range_eV": 0.0, "absorption_of_a_small_sphere_in_water_um2_per_um3": {"400 to 700 nm": 14, "700 to 1350 nm": 2.6}, "mean_interband_ε2_from_800_to_2500_nm": 49}, "ground_state": {"method": "r²SCAN", "program": "dft", "energy_above_hull_meV_per_atom": 62, "magnetic_order": "ferromagnetic", "kind_of_order_is_decided_in_this_method": false}, "notes_on_the_results": {"notes": ["The free electrons' plasma energy is 7.11 eV (7.7 across c and 5.9 along c). The plasmon is given for light polarised across c, where the crystal conducts best. With the transitions between bands, the lowest plasmon lies at 10.38 eV, where that polarisation's ε₁ rises through zero and ε₂, with the free electrons' part, is 1.9.", "For light polarised across c, the ε₂ of the transitions between bands is already over 1 at 0.3 eV, the lowest energy that is looked at, so no onset is given. A clear window, in which it stays under 1 just above the plasmon, is looked for only where the plasmon lies under 5 eV.", "At 633 nm, depending on the polarisation, it reflects 75% across c and 71% along c, a contrast of 4 points.", "The absorption of a small sphere of it in water has no strong, clear peak between 0.5 and 5 eV, but rises to 105 μm² per μm³ by 5 eV. The sphere's plasmon needs ε₁ near −3.5 and a small ε₂.", "The remaining notes are on the crystal's structure and ground state.", "Another structure of this formula, one from Alexandria in space group P4/nmm, lies 27 meV per atom below the crystal.", "The magnetic order is undecided, since the lowest states are too close to rank with confidence. DFT often gives a metal weak moments that the real one lacks, so this one's may not be real.", "The ground state leaves out spin–orbit coupling, which is strong on Rh, and can change or remove the moments, and with them the order and any gap."]}, "run_times": {"this_property": ["r²SCAN single point with independent-particle optics (2 atoms, 8,788 k-points, 34 bands, k·p interpolation between the k-points, spin-polarised): 2.5 min on 4 vCPUs (Intel Xeon)."]}}